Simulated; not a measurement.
{"formula": "Ni2FeSe6", "space_group": "C2/m", "property": "electric field gradients and quadrupole couplings", "method": {"name": "r²SCAN+rVV10", "program": "our DFT code", "known_error": "In our tests on 74 crystals, none a known magnet or with a U, 83 quadrupole couplings lay typically 10% from the measured ones, but small ones can be far off, and in four salts with nearly degenerate d orbitals Fe's Mössbauer splittings were mostly 1.6 to 3 times too large."}, "notes": ["The gradients are for atoms at rest. Vzz is the tensor's principal value of largest size. A coupling is the size of eQVzz/h, for the isotope's tabulated quadrupole moment Q (Stone, IAEA, INDC(NDS)-0833, 2021). A site's number counts its element's sites in the structure's order.", "The gradient at Ni is less sure than the known error says. In our repeats of gradients over 0.3 × 10²¹ V/m² that passed our other checks, our DFT code's and VASP's sizes differed by over a quarter at 17 of 48 sites of Ni and 12 of 44 of Ir, against 4% of all others.", "The gradients are those of the magnetic state, whose order, uneven filling of the orbitals or slight distortion can give a site a gradient or an asymmetry that the structure's symmetry forbids. Where it makes a site's atoms differ, the largest is given. An NQR line leaves out the hyperfine field of that order, which would split it.", "The remaining notes are on the crystal's structure and ground state.", "Without a U, r²SCAN+rVV10 can turn an insulating sulfide or selenide with moments into a metal, as r²SCAN did GaV₄S₈ in our tests, though most such metals had no gap in HSE06 either.", "r²SCAN+rVV10 can give a metal moments that are too large, or that the real one lacks, and can choose the wrong order."], "caution": "Some of these results are doubtful; see the notes after them.", "values": {"sites": {"Ni": {"Vzz_1e21_V_per_m2": 1.49, "asymmetry": 0.38, "Vzz_axis": "at 73° to its shortest bond (to Se)", "isotope": "61Ni", "quadrupole_coupling_size_MHz": 5.82, "highest_NQR_line_MHz": 2.98}, "Fe": {"Vzz_1e21_V_per_m2": -10.3, "asymmetry": 0.61}, "Se1": {"Vzz_1e21_V_per_m2": 9.96, "asymmetry": 0.2}, "Se2": {"Vzz_1e21_V_per_m2": 6.0, "asymmetry": 0.03}, "Se3": {"Vzz_1e21_V_per_m2": -10.9, "asymmetry": 0.71}}}, "structure": {"cell": {"a": 18.451, "b": 3.508, "c": 5.119, "beta": 91.04}, "sites": [["Ni", "4i", 0.3333, 0.5, 1.003], ["Fe", "2b", 0, 0.5, 0], ["Se", "4i", -0.0547, 0, 0.2499], ["Se", "4i", 0.2783, 0, 0.2384], ["Se", "4i", 0.388, 0, 0.7625]], "relaxed_in": "r²SCAN+rVV10", "starting_structure": "a calculated one from the Alexandria database"}, "ground_state": {"method": "r²SCAN+rVV10", "program": "our DFT code", "energy_above_hull_meV_per_atom": 40, "magnetic_order": "antiferromagnetic"}, "notes_on_the_results": {"notes": ["By Löwdin's projections, Ni's d orbitals hold 8.67 electrons, and dxy + dx²−y² − (dxz + dyz)/2 − dz² is −0.01, with z along the axis of Vzz. These counts move charge from anions to cations, so they compare only between sites with like neighbours, and to about 0.03 electron. A positive imbalance makes Vzz more positive, but uneven p orbitals, which aren't counted, often outweigh it.", "At Fe, Se1, Se2 and Se3, a coarser mesh of k-points may change the gradient by up to a quarter, or by 0.04 × 10²¹ V/m² where it is small."]}, "run_times": {"this_property": ["Our DFT code, r²SCAN+rVV10 single point with electric field gradients, 2 runs (18 atoms, spin-polarised): 2.4 min (264 k-points) and 9.3 min (600 k-points) on 16 vCPUs (Intel Xeon).", "Our DFT code, r²SCAN+rVV10 single point (18 atoms, 288 k-points, spin-polarised): 9.4 min on 16 vCPUs (Intel Xeon).", "Together these used 5.6 vCPU-hours."]}}